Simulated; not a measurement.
{"formula": "Zr8Fe2Ni", "space_group": "C2/m", "property": "altermagnetism and spin splitting", "method": {"name": "r²SCAN", "program": "dft", "known_error": "Its classing of a given order agreed with a second analysis for all 137 antiferromagnets in our tests, so it is as sure as the calculated order and structure."}, "notes": ["In the calculated order, spins are opposed in all of the Fe–Fe pairs at 4.14 Å and in none at 4.68 Å. The real crystal's pattern can be another.", "The remaining notes are on the crystal's structure and ground state.", "r²SCAN puts the magnetic metals Cr, Fe and Co too low in energy beside many of their compounds, so one that has been made can seem unstable, most of all where that element is among its competing phases.", "r²SCAN can give a metal moments that are too large, or that the real one lacks, and can choose the wrong order."], "values": {"is_altermagnet": false, "largest_spin_moment_within_a_sphere_μB": 1.05}, "structure": {"cell": {"a": 16.508, "b": 4.68, "c": 5.96, "beta": 110.76}, "sites": [["Zr", "4i", 0.0924, 0, 0.4713], ["Zr", "4i", 0.1765, 0, 0.0126], ["Zr", "4i", 0.2993, 0, 0.6583], ["Zr", "4i", 0.4691, 0, 0.2186], ["Fe", "4i", 0.3358, 0, 0.2651], ["Ni", "2a", 0, 0, 0]], "relaxed_in": "r²SCAN", "starting_structure": "a calculated one from the Alexandria database"}, "ground_state": {"method": "r²SCAN", "program": "dft", "energy_above_hull_meV_per_atom": 135, "magnetic_order": "antiferromagnetic"}, "notes_on_the_results": {"notes": ["It isn't an altermagnet, since a translation takes one spin's atoms to the other's, which makes the two spins' bands the same at every k-point. None of the orders that were searched is one."]}}